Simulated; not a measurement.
{"formula": "LaCoGe3", "space_group": "I4mm", "property": "relaxed structure and ground state", "method": {"name": "AM05", "program": "VASP 6.6.1", "in_general": "The crystal is relaxed with density functional theory in VASP, a plane-wave PAW code, using AM05, a GGA functional, with spin. DFT starts from a learned potential's guess (PET-MAD or PET-OMat) where that lies near the starting structure, and from the starting structure too where the guess goes far. A few collinear magnetic orders are tried wherever a moment survives, and the relaxation keeps the starting symmetry unless such an order lowers it. All this is at 0 K, for perfectly ordered crystals, without zero-point energy, spin–orbit coupling, a Hubbard U or long-range dispersion forces. VASP gives the energies, forces and stresses, and our own optimiser moves the atoms and the cell, with the stress corrected for the finite cutoff."}, "values": {"volume_Å3_per_atom": 18.03, "density_g_per_cm3": 7.66, "formation_energy_eV_per_atom": -0.678, "band_gap_eV": 0.0, "magnetic_order": "none"}, "structure": {"cell": {"a": 4.295, "c": 9.775}, "sites": [["La", "2a", 0, 0, 0], ["Co", "2a", 0, 0, 0.3351], ["Ge", "2a", 0, 0, 0.568], ["Ge", "4b", 0, 0.5, 0.2422]], "relaxed_in": "AM05", "starting_structure": "a measured one from the Crystallography Open Database", "before_relaxation": {"space_group": "I4mm", "cell": {"a": 4.35, "c": 9.868}, "sites": [["La", "2a", 0, 0, 0], ["Co", "2a", 0, 0, 0.3361], ["Ge", "2a", 0, 0, 0.5659], ["Ge", "4b", 0, 0.5, 0.2353]]}}, "measured": ["Measured at an unlisted temperature: a = 4.350 Å and c = 9.868 Å (Pecharsky et al., Physical Review B 47, 11839, 1993; COD 1527923). The relaxed volume is 3.4% smaller. In the measured cell, the relaxed fractional coordinates put every atom within 0.04 Å of its measured place."], "notes_on_the_results": {"notes": ["Relaxed LaCoGe₃: space group I4mm, 5 atoms in the primitive cell, 18.03 Å³ per atom, 7.66 g/cm³", "Neighbours: La has 12 Ge (4 at 3.11, 4 at 3.20 and 4 at 3.31 Å) and 5 Co (1 at 3.28 and 4 at 3.44 Å). Co has 5 Ge (1 at 2.28 and 4 at 2.33 Å) and 5 La (1 at 3.28 and 4 at 3.44 Å). Ge1 has 1 Co at 2.28 Å, 4 Ge at 2.74 Å and 4 La at 3.11 Å. Ge2 has 2 Co at 2.33 Å (134° apart), 6 Ge (2 at 2.74 and 4 at 3.04 Å) and 4 La (2 at 3.20 and 2 at 3.31 Å).", "Formation energy: −0.678 eV per atom, from double hcp La (space group P6_3/mmc), ferromagnetic hcp Co (space group P6_3/mmc) and Ge (space group Fd-3m).", "Magnetism: no moments. No lower state came from starting with parallel spins.", "Band gap (AM05): none, so it is a metal. The density of states at the Fermi level, averaged over about 0.1 eV, is 0.38 per eV per atom."]}, "run_times": {"this_calculation": ["VASP, AM05 single point, 4 runs (5 atoms): from 26 s (256 k-points, light settings) to 47 s (256 k-points, spin-polarised, light settings) on 16 vCPUs, summing to 2.7 min.", "The learned potential PET-OMat, finite-difference Hessian to precondition DFT's relaxation (5 atoms): 10 s on 4 vCPUs (AMD EPYC).", "VASP, AM05 relaxation (5 atoms, 200 k-points, 4 steps): 2.0 min on 16 vCPUs (AMD EPYC).", "VASP, AM05 single point with band energies (5 atoms, 512 k-points, bands at 114 k-points): 60 s on 16 vCPUs (Intel Xeon).", "Together these used 92 vCPU-minutes."]}}